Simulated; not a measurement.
{"formula": "In2SnTe", "space_group": "I-42d", "property": "quasiparticle band gap", "method": {"name": "G₀W₀ from HSE06, without phonons or spin–orbit coupling", "program": "dft", "known_error": "In our tests on six crystals whose gaps in r²SCAN are too narrow to start from, G₀W₀ from HSE06 without spin–orbit coupling was 0.1 to 0.5 eV wider than the measured gap."}, "notes": ["Spin–orbit coupling on In, Sn and Te can narrow the gap by tenths of an eV or more where their p or d states form a band edge, above all a degenerate one.", "The DFT code gives the quasiparticle levels, and our own scripts extrapolate them in plane waves and k-points and interpolate them onto a denser mesh of k-points."], "values": {"band_gap_eV": 0.35, "gap_type": "direct", "valence_top_at": "Γ", "conduction_bottom_at": "Γ", "least_direct_gap_eV": 0.35, "numerical_error_eV": 0.06, "quasiparticle_weight_at_valence_top": 0.74, "quasiparticle_weight_at_conduction_bottom": 0.76, "gap_between_the_same_states_in_HSE06_eV": 0.34, "gap_between_the_same_states_with_bare_exchange_eV": 4.3, "band_gap_with_spin_orbit_eV": null}, "structure": {"cell": {"a": 6.566, "c": 13.315}, "sites": [["In", "8d", 0.2298, 0.25, 0.125], ["Sn", "4a", 0, 0, 0], ["Te", "4b", 0, 0, 0.5]], "relaxed_in": "r²SCAN+rVV10", "starting_structure": "a calculated one from the Alexandria database"}, "ground_state": {"method": "r²SCAN+rVV10", "program": "dft", "energy_above_hull_meV_per_atom": 21, "band_gap_eV": 0.12, "band_gap_with_spin_orbit_eV": 0.0, "magnetic_order": "none"}, "notes_on_the_results": {"notes": ["On 64 k-points, with the screening and the empty bands cut off at 100 eV, G₀W₀'s gap is an unconverged 0.43 eV. Extrapolating the mesh, from 27 and 64 points, changes that by +0.02 eV. Extrapolating the basis, by runs with harder PAW files and cutoffs of up to 260 eV on a coarser mesh, and by a remainder that is fitted to higher cutoffs in small cells, changes it by −0.10 eV. The numerical error is about ±0.06 eV, mostly from the basis.", "The gap with spin–orbit coupling isn't given as a value. The coupling leaves r²SCAN with little or no gap. Adding its shifts all the same would leave 0.23 eV, which may be far out."]}, "run_times": {"this_property": ["G₀W₀@HSE06 quasiparticle energies with their ground state, 4 runs (8 atoms): from 23 s (4 k-points, 781 bands, 105 eV screening cutoff) to 1.8 min (4 k-points, 1,461 bands, 165 eV screening cutoff) on 16 vCPUs, summing to 5.0 min.", "G₀W₀@HSE06 quasiparticle energies with their ground state (8 atoms, 4×4×4 k-mesh, 708 bands, 100 eV screening cutoff): 50 s on 60 vCPUs (AMD EPYC).", "G₀W₀@HSE06 quasiparticle energies with their ground state (8 atoms, 4 k-points, 708 bands, 100 eV screening cutoff): 44 s on 4 vCPUs (AMD EPYC).", "r²SCAN+rVV10 single point with band energies, 2 runs (8 atoms, 75 k-points): 11 s (bands at 2 k-points) and 12 s (bands at 12 k-points) on 4 vCPUs.", "r²SCAN single point, 2 runs (8 atoms): 11 s (32 k-points) and 16 s (147 k-points) on 4 vCPUs (AMD EPYC).", "r²SCAN single point with band energies, 4 runs (8 atoms, 75 k-points): from 6 s (bands at 2 k-points) to 28 s (bands at 61 k-points) on 4 vCPUs (AMD EPYC), summing to 56 s.", "r²SCAN+SOC single point with band energies (8 atoms, 75 k-points, with a search for the band edges over many further k-points): 65 s on 4 vCPUs (AMD EPYC 9R45).", "Together these used 2.4 vCPU-hours."]}}